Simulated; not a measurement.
{"formula": "Tl4YAc3Te8", "space_group": "R-3m", "property": "orbital make-up of the electronic states", "method": {"name": "r²SCAN+rVV10, with Löwdin's projections of the states", "program": "our DFT code", "known_error": "In our tests on 61 crystals, our DFT code and VASP agreed within 0.05 eV on a centre and 1 point on a share nine times in ten, but another choice of orbitals often changes a share by 10 to 60% of itself, and typically moves a centre by 0.1 eV, or by 0.3 for an early metal's d and 0.7 for a metal's p."}, "notes": ["Our DFT code projects the states on free atoms' orbitals, made orthogonal by Löwdin's method, and our own script averages over energy, so counts and shares are approximate.", "A shell's centre is the mean energy of the middle 80% of its filled states, over all its element's atoms, and its marks are the means around their 10% and 90% points. Its count includes its share of the bonds, so a formally empty shell has one too.", "Energies are from the valence-band top, and states are counted down to −12 eV, or −17 for Tl 6s, Tl 6p, Y 4d, Ac 6d, Te 5s and Te 5p. A shell may have gaps between its marks, so its centre is a mean and needn't be a level. Weight in a distant band can pull a mark far out, and the centre too.", "The shares of the highest filled and the lowest empty state are means over any states that are degenerate with them. Those within 0.3 eV can differ, since a flatter band nearby can outweigh that state.", "The rest of the states lies in shells that aren't named, such as most elements' outer s, or in no orbital, as between the atoms. Most metals' empty p shells aren't projected on, so their neighbours' counts and shares take in part of that weight.", "The d shells of Y and Ac are wide enough to take in part of the neighbours' states, so their weight in the filled states can be too high.", "The f shell of Ac is empty in the free atom, so its count is mixed in from other states, and its weight in the filled states depends much on the projection.", "These states are calculated without spin–orbit coupling, which would split Te 5p and Tl 6p.", "The remaining notes are on the crystal's structure and ground state.", "Without spin–orbit coupling, a narrow gap in r²SCAN+rVV10 of a compound of Sb, Te, Hg or Tl can be too wide as well as too narrow."], "values": {"filled_shells": {"Tl 6s": {"electrons_per_atom": 1.9, "centre_eV": -4.91, "lower_mark_eV": -5.8, "upper_mark_eV": -1.2}, "Tl 6p": {"electrons_per_atom": 1.0, "centre_eV": null, "lower_mark_eV": null, "upper_mark_eV": -1.6}, "Y 4d": {"electrons_per_atom": 1.7, "centre_eV": null, "lower_mark_eV": null, "upper_mark_eV": -1.3}, "Ac 6d": {"electrons_per_atom": 1.9, "centre_eV": null, "lower_mark_eV": null, "upper_mark_eV": -1.3}, "Ac 5f": {"electrons_per_atom": 0.4, "centre_eV": -3.01, "lower_mark_eV": -10.2, "upper_mark_eV": -1.0}, "Te 5s": {"electrons_per_atom": 1.7, "centre_eV": -10.58, "lower_mark_eV": -11.3, "upper_mark_eV": -9.6}, "Te 5p": {"electrons_per_atom": 4.5, "centre_eV": -2.11, "lower_mark_eV": -3.8, "upper_mark_eV": -1.1}}, "shares_within_0.3_eV_of_the_valence_band_top_percent": {"Te 5p": 66, "Tl 6s": 21, "Ac 5f": 6, "Tl 6p": 2, "Te 5s": 2, "Ac 6d": 2, "the rest": 1}, "shares_within_0.3_eV_of_the_conduction_band_bottom_percent": {"Ac 6d": 52, "Y 4d": 24, "Te 5p": 10, "Tl 6p": 2, "Ac 5f": 1, "Te 5s": 1, "the rest": 9}, "shares_of_the_highest_filled_state_percent": {"Te 5p": 69, "Tl 6s": 22, "Ac 5f": 7, "Te 5s": 2, "the rest": 1}, "shares_of_the_lowest_empty_state_percent": {"Ac 6d": 57, "Y 4d": 25, "Te 5p": 10, "Te 5s": 1, "the rest": 8}}, "structure": {"cell": {"a": 9.383, "c": 24.142}, "sites": [["Tl", "3a", 0, 0, 0], ["Tl", "9e", 0.5, 0, 0], ["Y", "3b", 0, 0, 0.5], ["Ac", "9d", 0.5, 0, 0.5], ["Te", "6c", 0, 0, 0.2451], ["Te", "18h", 0.1582, 0.8418, 0.5751]], "relaxed_in": "r²SCAN+rVV10", "starting_structure": "a calculated one from the Alexandria database"}, "ground_state": {"method": "r²SCAN+rVV10", "program": "our DFT code", "energy_above_hull_meV_per_atom": 30, "magnetic_order": "none"}, "notes_on_the_results": {"notes": ["Part of Tl 6p lies far down, among the s bands, which pull its lower mark down to −10.7 eV, and can pull its centre too, which comes out at −3.78 eV, so neither is given as a value.", "Part of Y 4d lies far down, among the s bands, which pull its lower mark down to −8.7 eV, and can pull its centre too, which comes out at −2.63 eV, so neither is given as a value.", "Part of Ac 6d lies far down, among the s bands, which pull its lower mark down to −10.6 eV, and can pull its centre too, which comes out at −3.25 eV, so neither is given as a value."]}, "run_times": {"this_property": ["Our DFT code, r²SCAN+rVV10 single point with density of states (16 atoms, 4×4×4 k-mesh, 8×8×8 k-mesh for the density of states): 85 s on 16 vCPUs (Intel Xeon)."]}}